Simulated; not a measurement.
{"formula": "Pd12Cu3Au", "space_group": "P4/mmm", "property": "electric field gradients and quadrupole couplings", "method": {"name": "r²SCAN", "program": "dft", "known_error": "In our tests on 74 crystals, 83 quadrupole couplings of various elements lay typically 10% from the measured ones, and within 25% four times in five, though small ones can be far off."}, "notes": ["Spin–orbit coupling is left out, which can move the gradients at and beside Au. In our tests it moved some heavy elements' by next to nothing, and Bi's in Bi₂Se₃ by over half."], "caution": "Some of these results are doubtful; see the notes after them.", "structure": {"cell": {"a": 3.873, "c": 15.454}, "sites": [["Pd", "1a", 0, 0, 0], ["Pd", "1b", 0, 0, 0.5], ["Pd", "2g", 0, 0, 0.2445], ["Pd", "4i", 0, 0.5, 0.1224], ["Pd", "4i", 0, 0.5, 0.367], ["Cu", "1c", 0.5, 0.5, 0], ["Cu", "2h", 0.5, 0.5, 0.245], ["Au", "1d", 0.5, 0.5, 0.5]], "relaxed_in": "r²SCAN", "starting_structure": "a calculated one from the Alexandria database"}, "values": {"sites": null}, "ground_state": {"method": "r²SCAN", "program": "dft", "energy_above_hull_meV_per_atom": 2, "magnetic_order": "none"}, "notes_on_the_results": {"notes": ["The gradients are for atoms at rest. Vzz is the tensor's principal value of largest size, in 10²¹ V/m², and η its asymmetry. C_Q is the size of eQVzz/h, for ¹⁹⁷Au, which has spin 3/2 and Q = +547 mb (Stone, IAEA, INDC(NDS)-0833, 2021). A site's number counts its element's sites in the structure's order. None is given as a value, since a gradient at Au didn't settle.", "The gradient at Au didn't settle, since its Vzz of about +0.23 changes by 0.36 on a coarser mesh of k-points.", "Vzz at other sites: Pd1 +1.48, Pd2 +2.54, Pd3 +1.51, Pd4 +1.39, Pd5 +2.17, Cu1 −0.09, Cu2 −0.11. Vzz at Cu2 is unsure, since it changes much with the k-points.", "At another element's site that isn't called unsure, a coarser mesh of k-points may change the gradient by up to a quarter, or by 0.04 × 10²¹ V/m² where it is small."]}, "run_times": {"this_property": ["r²SCAN single point with electric field gradients (16 atoms, 864 k-points, 800 eV cutoff): 89 s on 16 vCPUs (Intel Xeon).", "r²SCAN single point with electric field gradients (16 atoms, 392 k-points, 800 eV cutoff): 3.5 min on 4 vCPUs (Intel Xeon).", "Together these used 38 vCPU-minutes."]}}